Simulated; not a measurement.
{"fragment": "CH3NHCH2", "formula": "C2H6N", "face": "Mo(110)", "about": "Part of a network of reactions for the thermal atomic layer deposition of Mo on itself. The slab was cut from the crystal at rev-vdW-DF2's lattice (a = 3.149 Å), and is 6.7 Å thick, with its lowest 50% of atoms held. In rev-vdW-DF2's tests of this slab with Cl, CO and an adatom, a finer k-mesh than the energies' moved an energy of adsorption by up to 0.03 eV (1.5%), a wider cell (where the site was the same) by 0.02 eV (0.8%), and more held layers by 0.02 eV (0.9%), where the percentages are of those energies' mean size. ", "method": "Plane-wave PAW DFT. rev-vdW-DF2 made the structures and vibrations, from starts that learned potentials proposed, and r²SCAN+rVV10, optB88-vdW and RPBE are single points on those structures. optB88-vdW is close kin to rev-vdW-DF2, so their agreement shows little, and RPBE has no dispersion, so it binds large fragments too weakly. A star marks what is adsorbed. Each fragment is alone in its cell on a clean face, where a film that grows is crowded and rough. Energies are electronic, with no zero-point energy unless they say so. The slab is Mo64, with its lowest 32 atoms held, in a cell of 1.12 nm² by 25 Å, with a dipole correction. Its k-mesh is 2×2 shifted for structures and 3×3 for energies, which are extrapolated from a Gaussian smearing of 0.2 eV. Each energy had a search for lower electronic states. rev-vdW-DF2's also tested for a magnet, and the other methods have spin only where it found one. Free molecules and solids were relaxed in rev-vdW-DF2 too, in cells and meshes of their own, and each method has one cutoff for them and the slab. Atoms count as bonded within 1.22 times the sum of their covalent radii plus 0.1 Å, and hollows of different stacking aren't told apart. Wavenumbers are with the slab held still, so by the reduced mass the stretch of a bond to one of its atoms is too low, by up to about half where that atom is much the lighter.", "search": "The learned potential PET-MAD relaxed 112 starts, which were made by docking it at random sites. It then tried 64 changes to the lowest. Another learned potential relaxed 144 more starts. DFT relaxed 5 of the proposed structures.", "known_errors": ["Against 9 binding energies of H, O and small molecules on Ru, Rh and Ir, derived from measurements, the mean absolute error was 0.33 eV (29% of the mean size) in rev-vdW-DF2, 0.49 (43%) in r²SCAN+rVV10, 0.33 (29%) in optB88-vdW and 0.29 (25%) in RPBE. In rev-vdW-DF2, all of them were too strong. RPBE's error is mostly that of NH₃ and two alkanes, which it binds too weakly or not at all. In rev-vdW-DF2, 7 differences between them of over 0.2 eV (0.61 on average) were 25% off, and 100% had the right sign. So rev-vdW-DF2 missed our pass mark (0.2 eV and 25%, with differences under 50% off and 85% right in sign). Trends between faces are barely tested. No measured case had a halogen, a precursor or a large ligand, or was on Mo or a compound.", "A random 75 early fragments were searched again, about three times as hard and from another seed. In rev-vdW-DF2 that found a state over 0.1 eV lower (3% of a mean formation energy) in 6 of them, by at most 0.8 eV. The larger ones among them had had about 50 to 65 starts on PET-MAD, where later ones have 112."], "formation_energy_eV": {"reaction": "2 CH4(g) + NH3(g) → CH3NHCH2* + 2.5 H2(g)", "rev-vdW-DF2": 0.63, "r²SCAN+rVV10": 0.73, "optB88-vdW": 0.65, "RPBE": 1.9, "range": "1.27 eV, 130% of their mean size (0.10 eV without RPBE)", "signs": "agree"}, "in_rev-vdW-DF2": {"bonded": "C to 2 Mo; N to 1 Mo", "bonds_to_the_slab_Å": {"C1–Mo(s)": [2.28, 2.45], "N4–Mo(s)": [2.23]}, "own_bonds_Å": {"C1–H2": 1.13, "C1–H3": 1.11, "C1–N4": 1.49, "N4–H5": 1.03, "N4–C6": 1.48, "C6–H7": 1.1, "C6–H8": 1.1, "C6–H9": 1.1}, "bader_charge_e": -0.42, "bader_charges_e": {"C1": -0.14, "H2": -0.01, "H3": 0.03, "N4": -1.01, "H5": 0.36, "C6": 0.3, "H7": 0.01, "H8": 0.01, "H9": 0.03}, "work_function_eV": {"clean": 4.84, "with_it": 4.04}, "d_band_centre_of_the_bonded_atoms_when_clean_eV": -0.21, "largest_move_of_a_slab_atom_Å": 0.11, "wavenumbers_cm-1": "63 109 182 216 246 312 368 397 514 819 913 1015 1052 1101 1152 1204 1311 1370 1391 1423 1436 2666 2839 2902 2966 3027 3334", "poses_and_their_eV_above_it_on_the_structures_mesh": [["C to 2 Mo; N to 1 Mo", 0.0], ["C to 3 Mo; N to 1 Mo", 0.01], ["C to 3 Mo; N to 1 Mo", 0.11]], "structure_Å": "C1 0.00 0.00 1.88; H2 -0.04 1.09 2.18; H3 0.82 -0.41 2.51; N4 -1.31 -0.61 2.24; H5 -1.14 -1.56 2.60; C6 -2.13 0.13 3.21; H7 -2.35 1.13 2.80; H8 -1.59 0.25 4.17; H9 -3.08 -0.39 3.37; Mo(s) 0.00 1.63 0.05; Mo(s) 0.98 -0.92 0.04; Mo(s) -1.83 -0.91 0.09"}, "run_times": ["a search for a fragment's poses with the learned potential PET-MAD (73 atoms): 386 s on 16 vCPUs (Intel Xeon).", "relaxations with a learned potential, and not DFT (73 atoms): 21 s on one shared H100.", "rev-vdW-DF2 relaxation of a slab, 6 runs (64 to 73 atoms): 29 to 509 s each on 16 vCPUs (AMD EPYC, Intel Xeon).", "rev-vdW-DF2 single point on a slab, with a search for lower electronic states, 4 runs (64 to 73 atoms): 20 to 727 s each on 16 vCPUs (AMD EPYC, Intel Xeon).", "r²SCAN+rVV10 single point on a slab, with a search for lower electronic states, 2 runs (64 to 73 atoms): 166 to 259 s each on 16 vCPUs (AMD EPYC, Intel Xeon).", "optB88-vdW single point on a slab, with a search for lower electronic states, 2 runs (64 to 73 atoms): 41 to 118 s each on 16 vCPUs (AMD EPYC, Intel Xeon).", "RPBE single point on a slab, with a search for lower electronic states, 2 runs (64 to 73 atoms): 40 to 45 s each on 16 vCPUs (AMD EPYC).", "rev-vdW-DF2 force constants of an adsorbate by finite differences in the DFT code, 2 runs (73 atoms): 411 to 545 s each on 16 vCPUs (AMD EPYC, Intel Xeon)."]}